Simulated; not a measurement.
{"material": "LaRhGe3", "space_group": "I4mm (107)", "method": "Plane-wave PAW DFT in our DFT code, on a perfect, fully ordered crystal, which may really be disordered, or stable only at another pressure or temperature. The main method, r²SCAN, relaxed it at 0 K within its space group, and searched its primitive cell for a lower electronic or magnetic state. Its Fermi surface is in r²SCAN, PBEsol, LAK (the meta-GGA of Lebeda, Aschebrock and Kümmel), HSE06 and r²SCAN with spin–orbit coupling, all from that structure and any moments, with no further search. Spin–orbit coupling is left out unless it's named. The interpolated bands were cut into sheets at a row of energies, for a thermal mean at 295 K, and Chambers's formula was summed over the electrons' semiclassical orbits on them, without magnetic breakdown. Except in any section on phonons, the scattering isn't calculated. Every state is assumed to have either the same mean free path λ or the same relaxation time, whose size then cancels from the weak-field Hall coefficient.", "definitions": "The Hall tensor R is that of E = (R B) × J, and is negative for electrons. Its mean is a third of its trace. The Hall density is 1/|eR|, from that mean, and counts the carriers only for a single round pocket. ρλ is the resistivity times an equal path, and its mean is that of the mean conductivity. The Hall mobility is the size of the mean R over the mean resistivity, so in an anisotropic metal it mixes directions. It's left out where the anisotropy is extreme, or puts it above the mobility for every choice of axes. The ballistic conductance is per area of the named plane. x lies along a, y in the plane of a and b, and z at right angles to both.", "tests": "Our tests, as shares of a Hall tensor's largest component (or of 0.5e-10 m³/C, if that is more), for assumed scattering: in the main method, finer meshes and sheets moved about 4,000 metals' tensors at 0 K by a median 0.3%, about one in 100 by over 10%, and the worst by 56%. Our own sum over the triangles stands in for the orbits where the usual sheets failed, where ρλ differs over tenfold between directions, or where the tensors at 0 and 295 K lie very far apart. In PBEsol, VASP with BoltzTraP2 repeated 131 cells of up to 8 atoms within a median 2.5% for equal paths and 5% for equal times, though a tenth were over about 20% off, and the worst 73%. The finer settings moved the mean transverse magnetoresistance at 100 T nm by a median 0.3% of itself and up to 20%, where it's over 0.001%. HSE06's k-mesh is twice as coarse as the others', and neither it nor the phonons' meshes were tested.", "lab_check": "Our Hall coefficients missed their lab check, which was fixed beforehand for equal paths. In 15 nonmagnetic compounds at room temperature, two of them silicides and none an aluminide, the main method's differed from the measured ones by a median 59%, with one sign wrong, and 5 of 14 elements' signs were wrong too. For equal times the compounds' differed by 57%, with no sign wrong. With the phonons' own scattering they differed by 39%, with no sign wrong, in the 14 that gave a value. Most of the measurements are of films or were read off figures, and three doubtful ones were left out. Other studies of three of our worst misses, which we looked for only afterwards, differ from those used by up to tenfold and lie nearer to ours, so these figures may overstate our errors up to twofold.", "series": ["Crystals in I4mm with 1+2 Ge, 1 La and 1 X in the primitive cell: Hall coefficients"], "doubts": ["Some of these results are doubtful; see the notes after them."], "with_the_phonons'_scattering": "Its phonons weren't calculated, so its stability is unchecked too.", "Hall_coefficient_at_295_K_for_assumed_scattering_1e-10_m3_C": {"r²SCAN": {"equal_mean_free_paths": {"field along a": 0.817, "field along c": 4.02, "mean": 1.88}, "equal_relaxation_times": {"field along a": 2.6, "field along c": 5.17, "mean": 3.45}}, "PBEsol": {"equal_mean_free_paths": {"field along a": 1.04, "field along c": 4.14, "mean": 2.08}, "equal_relaxation_times": {"field along a": 2.6, "field along c": 5.39, "mean": 3.53}}, "LAK": {"equal_mean_free_paths": {"field along a": 0.551, "field along c": 3.27, "mean": 1.46}, "equal_relaxation_times": {"field along a": 2.26, "field along c": 5.03, "mean": 3.18}}, "HSE06": {"equal_mean_free_paths": {"field along a": 0.535, "field along c": 2.83, "mean": 1.3}, "equal_relaxation_times": {"field along a": 1.82, "field along c": 5.02, "mean": 2.89}}, "r²SCAN with spin–orbit coupling": {"equal_mean_free_paths": {"field along a": 0.872, "field along c": 3.68, "mean": 1.81}, "equal_relaxation_times": {"field along a": 2.4, "field along c": 4.64, "mean": 3.15}}}, "its_mean_for_equal_paths": {"sign": "All 5 methods with a value have it positive, though they share that assumption.", "range_across_methods_1e-10_m3_C": 0.78, "as_percent_of_their_mean_size": 46.0}, "from_that_mean": {"r²SCAN": {"sign": "as of holes", "Hall_density_1e22_per_cm3": 3.31, "Hall_density_per_atom": 0.658, "Hall_mobility_for_each_nm_of_path_cm2_V_s": 0.964}, "PBEsol": {"sign": "as of holes", "Hall_density_1e22_per_cm3": 3.01, "Hall_density_per_atom": 0.597, "Hall_mobility_for_each_nm_of_path_cm2_V_s": 1.07}, "LAK": {"sign": "as of holes", "Hall_density_1e22_per_cm3": 4.28, "Hall_density_per_atom": 0.85, "Hall_mobility_for_each_nm_of_path_cm2_V_s": 0.753}, "HSE06": {"sign": "as of holes", "Hall_density_1e22_per_cm3": 4.8, "Hall_density_per_atom": 0.953, "Hall_mobility_for_each_nm_of_path_cm2_V_s": 0.655}, "r²SCAN with spin–orbit coupling": {"sign": "as of holes", "Hall_density_1e22_per_cm3": 3.45, "Hall_density_per_atom": 0.686, "Hall_mobility_for_each_nm_of_path_cm2_V_s": 0.912}}, "by_band_in_r²SCAN_for_equal_paths": {"about": "The bands near the Fermi level, upwards in energy, but for those with next to no part. Two that a screw axis sticks together on a face of the zone count as one.", "bands": [{"percent_of_the_conductivity": 12.5, "part_of_the_mean_Hall_coefficient_1e-10_m3_C": 1.47}, {"percent_of_the_conductivity": 37.8, "part_of_the_mean_Hall_coefficient_1e-10_m3_C": 3.45}, {"percent_of_the_conductivity": 49.7, "part_of_the_mean_Hall_coefficient_1e-10_m3_C": -3.04}]}, "magnetoresistance": {"about": "The rise of the resistivity in a field, in % and to no finer than 0.001, for equal paths. It depends only on the field times the path. A mean is over fields and currents along x, y and z. These values have no lab check.", "transverse_mean": {"r²SCAN": {"100 T nm": 1.2, "1000 T nm": 35.0}, "PBEsol": {"100 T nm": 1.3, "1000 T nm": 37.0}, "LAK": {"100 T nm": 1.1, "1000 T nm": 33.0}, "HSE06": {"100 T nm": 1.1, "1000 T nm": 34.0}, "r²SCAN with spin–orbit coupling": {"100 T nm": 1.2, "1000 T nm": 34.0}}, "longitudinal_mean": {"r²SCAN": {"100 T nm": 0.63, "1000 T nm": 13.0}, "PBEsol": {"100 T nm": 0.65, "1000 T nm": 13.0}, "LAK": {"100 T nm": 0.56, "1000 T nm": 12.0}, "HSE06": {"100 T nm": 0.53, "1000 T nm": 12.0}, "r²SCAN with spin–orbit coupling": {"100 T nm": 0.59, "1000 T nm": 13.0}}, "in_r²SCAN_at_100_T_nm": {"field along x": {"current along x": 0.79, "current along y": 1.4, "current along z": 0.63}, "field along y": {"current along x": 1.4, "current along y": 0.79, "current along z": 0.63}, "field along z": {"current along x": 1.7, "current along y": 1.7, "current along z": 0.3}}}, "Fermi_surface": {"r²SCAN": {"rho_lambda_1e-16_ohm_m2": {"along a": 20.6, "along c": 17.7, "mean": 19.5}, "mean_speed_1e5_m_s": 6.51, "ballistic_conductance_1e15_S_m2": {"(001)": 0.393, "(100)": 0.369, "(110)": 0.363, "(101)": 0.383, "(111)": 0.371}}, "PBEsol": {"rho_lambda_1e-16_ohm_m2": {"along a": 19.9, "along c": 18.4, "mean": 19.4}, "mean_speed_1e5_m_s": 6.04, "ballistic_conductance_1e15_S_m2": {"(001)": 0.385, "(100)": 0.377, "(110)": 0.373, "(101)": 0.388, "(111)": 0.379}}, "LAK": {"rho_lambda_1e-16_ohm_m2": {"along a": 20.4, "along c": 17.5, "mean": 19.3}, "mean_speed_1e5_m_s": 6.68, "ballistic_conductance_1e15_S_m2": {"(001)": 0.397, "(100)": 0.372, "(110)": 0.366, "(101)": 0.386, "(111)": 0.375}}, "HSE06": {"rho_lambda_1e-16_ohm_m2": {"along a": 20.5, "along c": 18.6, "mean": 19.8}, "mean_speed_1e5_m_s": 7.48, "ballistic_conductance_1e15_S_m2": {"(001)": 0.379, "(100)": 0.366, "(110)": 0.363, "(101)": 0.378, "(111)": 0.37}}, "r²SCAN with spin–orbit coupling": {"rho_lambda_1e-16_ohm_m2": {"along a": 21.0, "along c": 17.7, "mean": 19.8}, "mean_speed_1e5_m_s": 6.46, "ballistic_conductance_1e15_S_m2": {"(001)": 0.39, "(100)": 0.364, "(110)": 0.355, "(101)": 0.377, "(111)": 0.364}}}, "at_0_K": {"Hall_coefficient_1e-10_m3_C": {"r²SCAN": {"equal_mean_free_paths": {"field along a": 0.673, "field along c": 3.76, "mean": 1.7}, "equal_relaxation_times": {"field along a": 2.56, "field along c": 5.15, "mean": 3.42}}}, "largest_change_of_a_component_with_finer_meshes_and_sheets_in_r²SCAN": {"equal_mean_free_paths": {"1e-10_m3_C": 0.001, "percent_of_the_largest_component": 0.0}, "equal_relaxation_times": {"1e-10_m3_C": 0.002, "percent_of_the_largest_component": 0.0}}}, "copper_calculated_likewise": {"Hall_coefficient_at_295_K_1e-10_m3_C": {"with_the_phonons'_scattering": {"r²SCAN": -0.399, "PBEsol": -0.389, "RPBE": -0.477}, "equal_mean_free_paths": {"r²SCAN": -0.357, "PBEsol": -0.358, "LAK": -0.35, "HSE06": -0.375}, "equal_relaxation_times": {"r²SCAN": -0.452, "PBEsol": -0.453, "LAK": -0.444, "HSE06": -0.472}}, "transverse_magnetoresistance_at_100_T_nm_percent": {"r²SCAN": 0.027, "PBEsol": 0.027, "LAK": 0.027, "HSE06": 0.028}}, "structure_in_r²SCAN": {"conventional_cell": {"lengths_A": [4.4379, 4.4379, 10.0809], "angles_deg": [90.0, 90.0, 90.0]}, "primitive_vectors_A": [[-2.2189, 2.2189, 5.0405], [2.2189, -2.2189, 5.0405], [2.2189, 2.2189, -5.0405]], "fractional_sites": [["La", 0.0004, 0.0004, 0.0], ["Rh", 0.3404, 0.3404, 0.0], ["Ge", 0.5795, 0.5795, 0.0], ["Ge", 0.738, 0.238, 0.5], ["Ge", 0.238, 0.738, 0.5]]}, "notes_on_the_results": {"doubts": ["In r²SCAN its bands' parts of the mean Hall coefficient for equal paths nearly cancel, so unequal scattering could change even its sign."]}, "run_times": ["r²SCAN relaxation of the crystal, with a search for lower electronic states, in our DFT code (5 atoms): 339 s on 32 vCPUs (AMD EPYC).", "r²SCAN Fermi sheets at 295 K, with their orbits in a magnetic field, in our DFT code (5 atoms): 303 s on 16 vCPUs (Intel Xeon).", "r²SCAN Fermi sheets at 0 K, with their orbits in a magnetic field, in our DFT code, 2 runs (5 atoms): 30 to 62 s each on 16 vCPUs (AMD EPYC, Intel Xeon).", "PBEsol Fermi sheets at 295 K, with their orbits in a magnetic field, in our DFT code (5 atoms): 130 s on 16 vCPUs (Intel Xeon).", "LAK Fermi sheets at 295 K, with their orbits in a magnetic field, in our DFT code (5 atoms): 76 s on 16 vCPUs (AMD EPYC).", "HSE06 Fermi sheets at 295 K, with their orbits in a magnetic field, in our DFT code (5 atoms): 362 s on 16 vCPUs (Intel Xeon).", "r²SCAN with spin–orbit coupling Fermi sheets at 295 K, with their orbits in a magnetic field, in our DFT code (5 atoms): 131 s on 16 vCPUs (AMD EPYC)."]}